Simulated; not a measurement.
{"formula": "Na3BP2", "space_group": "P2_1/c", "property": "point defect", "of": {"defect": "Si on P's site", "site": ["P", "4e", 0.002, 0.7241, 0.3644]}, "method": {"name": "r²SCAN supercell at one k-point, searched from several starting structures in PBEsol, corrected for its size, and set against HSE06's band edges", "program": "VASP 6.6.1, with our DFT code for the band edges and the permittivity, and pydefect 0.10.1 for the correction", "known_error": "Twenty-four acceptors' levels were 0.26 eV from measured ones on average, and mostly too deep, and localised holes were up to 0.8 eV too deep; formation energies were 0.5 eV off for Schottky and Frenkel pairs, nearly all in halides, and a like calculation of neutral oxygen vacancies was 0.8 eV off."}, "notes": ["Each charge's spin was chosen at a k-point that splits degenerate levels, and in PBEsol unless another came close there, so a higher one may be the true one. Only the nearest neighbours are listed, so longer bonds may be left out. HSE06 often makes so wide a gap too narrow, by a few tenths of an eV or, in the widest, by over 2 eV, so levels may lie further from one edge or both than is given, and one just inside the true gap may be missed. The edges' error also passes into the formation energies of charged states, and of those with a shallow or localised carrier.", "The remaining notes are on the crystal's structure and ground state.", "The gap in r²SCAN is typically 20 to 30% too narrow, by our tests."], "caution": "Some of these results are doubtful; see the notes after them.", "values": {"host_band_gap_eV": 2.61, "stable_charges": [1, 0, -1], "transition_levels": [{"charges": "+1/0", "above_valence_band_eV": null, "below_conduction_band_eV": null}, {"charges": "0/-1", "above_valence_band_eV": 1.28, "below_conduction_band_eV": 1.33, "kind": "hole localised at the defect"}], "formation_energy_with_fermi_level_at_valence_band_top_eV": {"+1": 2.46, "0": 2.53, "-1": 3.81}, "formation_energy_with_fermi_level_in_mid_gap_eV": 2.5, "growth_for_these_energies": {"favours_the_defect": "most", "chemical_potentials_from_elements_at_0_K_eV": {"Si": -0.86, "P": -0.71}, "in_equilibrium_with": ["the phases into which the crystal would decompose, in its place", "solid BP from the Materials Project", "solid Na₃P from the Materials Project", "solid B₆P from the Materials Project", "solid Na₅SiP₃ from the Materials Project"]}, "unpaired_electrons": {"+1": 2, "0": 1, "-1": 0}, "capture_of_a_carrier": {"charge_before": 0, "captures": "electron", "zero_phonon_line_eV": 1.33, "relaxation_energy_eV": 0.41, "mean_phonon_energy_meV": 43, "huang_rhys_factor": 9.7, "classical_barrier_to_nonradiative_capture_eV": 0.5, "emission_peak_if_radiative_eV": 0.91, "emission_width_at_300_K_eV": 0.38}}, "structure": {"cell": {"a": 6.97, "b": 9.227, "c": 9.112, "beta": 110.91}, "sites": [["Na", "4e", 0.2226, 0.0258, 0.3898], ["Na", "4e", 0.2417, 0.0676, 0.9761], ["Na", "4e", 0.2628, 0.7144, 0.1823], ["B", "4e", 0.226, 0.1715, 0.6821], ["P", "4e", 0.002, 0.7241, 0.3644], ["P", "4e", 0.4475, 0.0605, 0.732]], "relaxed_in": "r²SCAN", "starting_structure": "a measured one from the Crystallography Open Database"}, "ground_state": {"method": "r²SCAN", "program": "our DFT code", "energy_above_hull_meV_per_atom": 6, "magnetic_order": "none"}, "notes_on_the_results": {"notes": ["Charges from +3 to −1 were calculated, in a supercell of 72 atoms whose images lie 11.6 Å apart. There, at one mean-value k-point, away from Γ, VASP relaxed 15 defect structures with PBEsol, and then, with r²SCAN, the best at each charge that the defect held. A relaxation stops, often at its first step in the second functional, once it is predicted to gain under 4 meV more in the first or 8 meV in the second, and that gain is counted. One that runs out of steps may have up to 50 meV left. The size correction (after Kumagai and Oba) uses a static permittivity of 7.0 to 12.3 by axis. Of two sites it is on the one that is lowest at a charge of −1, by 0.05 eV in PBEsol. Its other charges were started only there, and on another site its levels may differ.", "Aligned by the mean electrostatic potential, HSE06's valence-band top lies 0.24 eV below r²SCAN's, and its conduction-band bottom 0.06 eV above r²SCAN's, whose gap is 2.31 eV with the supercell's settings. Unless it is said below, a deep level stays put while those edges move, so its depth changes by that edge's shift.", "The level (+1/0) isn't settled, since if the localised hole comes out too deep, it comes out too near the valence band. The crossing (+1/−1) doesn't depend on that, and lies 0.68 eV above the valence-band top. At the level (0/−1) the hole is localised on and around one Si (one with 1 B and 7 Na neighbours). Its energy is taken from the orbital that it empties, in the distorted cell with that orbital filled, since r²SCAN would spread it out, and moves with the valence-band top from r²SCAN to HSE06.", "At a charge of −1, it has 1 B at 1.85 Å, where P had 1 B at 1.78 Å. At a charge of +1, with two unpaired electrons and 68% of the atoms' spin on one Si and one P, it has 1 B at 1.90 Å, where P had 1 B at 1.78 Å. At a charge of 0 the defect has the localised hole. 42% of its orbital is on one Si, with 26% on one P and 7% on one B nearby. The Si's bond to B, of 1.85 Å, lengthens by 0.02 Å, and its 7 bonds to Na, of 2.89 to 3.38 Å, lengthen by between 0.07 and 0.13 Å.", "These energies put the crystal 6 meV per atom above its competing phases of other formulas, which is within the functional's error, so it is taken as level with them, which narrows the chemical potentials' range or fixes them.", "At a charge of 0 the defect can capture an electron from the conduction-band bottom, which frees 1.33 eV. The atoms then move, by 2.2 amu^½ Å in mass-weighted distance, and give 0.41 eV to phonons, so the emission peaks at 0.91 eV. Of that relaxation, 0.19 eV is the correction for the cell's size, mostly for the ions' polarisation beyond it. The motion and its forces are only those within the cell. By the forces that set off that motion, the phonons' mean energy is 43 meV, and so the Huang–Rhys factor is 9.7. That makes the band 0.31 eV wide at half its height in the cold, and 0.38 eV at 300 K. The two states' parabolas cross 0.50 eV up, which is the classical barrier to capture without light. Any error in HSE06's gap passes into these energies. Stiff modes rule the phonons' mean energy, so the Huang–Rhys factor is a lower bound. The electron is taken from its band's edge, though by this method it first traps itself in this crystal, by perhaps 0.22 eV, which would lower the zero-phonon line by as much. In our tests in GaN, this method's emission peaks were 0.15 to 0.9 eV too low.", "These numbers aren't settled, and are only for information. Counted from the valence-band top, the runs put the level (+1/0) at 0.07 eV.", "The remaining notes are on the crystal's structure and ground state.", "An estimate puts this formula's other structure higher. It rests on a stored DFT result in our DFT code's r²SCAN+rVV10, shifted by a fit to the scale of our DFT code's r²SCAN. Only the shift depends on a structure that a learned potential relaxed."]}, "run_times": {"this_property": ["Our DFT code, r²SCAN single point (24 atoms, 20 k-points): 23 s on 4 vCPUs (AMD EPYC 7R43).", "Our DFT code, HSE06 single point with band energies (24 atoms, 20 k-points, bands at 4 k-points): 3.0 min on 32 vCPUs (Intel Xeon).", "Our DFT code, r²SCAN single point with band energies (24 atoms, 40 k-points, bands at 4 k-points): 9 s on 16 vCPUs (AMD EPYC).", "Our DFT code, r²SCAN DFPT Γ-point phonons, permittivity and Born charges with their ground state (24 atoms, 24 k-points, further k-points of its own for the field's response): 60 s on 16 vCPUs (AMD EPYC).", "pydefect, finite-size charge corrections, 21 runs: 2 to 3 s each on 4 vCPUs (AMD EPYC), summing to 46 s.", "Its runs, timed or not, include those on the perfect crystal, and any on an element, but not those behind its hull of competing phases."]}}